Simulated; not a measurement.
{"series": "exchange with a surface group, as the crystal changes (reaction: H₂O(g) + C₂H₅* → OH* + C₂H₆(g); face: (10-10); cover of the other sites: none; other atom's group: H)", "what_changes": "the crystal", "about": "These values are gathered from the members' own records, and the series may have further members that aren't given here. A pair of members is compared in the methods that have both. The methods disagree on it if two put it in opposite orders, each by more than any stated margin, and it's otherwise too close to tell if one is within that margin. Signs are counted likewise. A percentage is null where the mean size is within the margin. Agreement between methods doesn't show that they're right.", "quantities": [{"quantity": "the reaction energy, in eV", "methods_and_checks": ["Plane-wave PAW DFT on slabs in the DFT code, with no zero-point terms. A learned potential proposed the structures, r²SCAN+rVV10 converged them, and any other method is a single point on those. This sort of step hasn't been checked against measurements. Where 17 of our saddles' energies from the gas were set against experiments, mostly for small molecules on silicon and metals, r²SCAN+rVV10 was off by 0.38 eV on average (70% of their mean size), and too low in 16. On the same structures the error was 0.30 eV (55%) in rev-vdW-DF2, 0.28 eV (51%) in RPBE. RPBE has no dispersion term, so can put a state that dispersion binds, as it does a large adsorbed molecule, far too high. The methods' agreement is therefore also counted without it."], "members": [{"member": "AlN, at a surface Al atom", "r²SCAN+rVV10": -1.58, "HSE06-D3(BJ)": -1.39, "rev-vdW-DF2": -1.5, "RPBE": -1.75, "ωB97M-V": -1.48}, {"member": "GaN, at a surface Ga atom", "r²SCAN+rVV10": -0.76, "HSE06-D3(BJ)": -0.64, "rev-vdW-DF2": -0.7, "RPBE": -0.96, "ωB97M-V": -0.68}], "agreement": {"margin": 0.03, "all methods but RPBE": {"on_each_member's_sign": {"agree": 2, "disagree": 0}, "on_each_pair's_order": {"agree": 1, "disagree": 0}}, "all methods": {"on_each_member's_sign": {"agree": 2, "disagree": 0}, "on_each_pair's_order": {"agree": 1, "disagree": 0}}, "HSE06-D3(BJ) against r²SCAN+rVV10": {"on_each_member's_sign": {"agree": 2, "disagree": 0}, "on_each_pair's_order": {"agree": 1, "disagree": 0}, "mean_difference": 0.155, "mean_absolute_difference_as_percent_of_the_mean_size": 13.2, "mean_absolute_difference_in_changes_between_members_as_percent_of_their_mean_size": 8.5}, "rev-vdW-DF2 against r²SCAN+rVV10": {"on_each_member's_sign": {"agree": 2, "disagree": 0}, "on_each_pair's_order": {"agree": 1, "disagree": 0}, "mean_difference": 0.07, "mean_absolute_difference_as_percent_of_the_mean_size": 6.0, "mean_absolute_difference_in_changes_between_members_as_percent_of_their_mean_size": 2.4}, "ωB97M-V against r²SCAN+rVV10": {"on_each_member's_sign": {"agree": 2, "disagree": 0}, "on_each_pair's_order": {"agree": 1, "disagree": 0}, "mean_difference": 0.09, "mean_absolute_difference_as_percent_of_the_mean_size": 7.7, "mean_absolute_difference_in_changes_between_members_as_percent_of_their_mean_size": 2.4}, "RPBE against r²SCAN+rVV10": {"on_each_member's_sign": {"agree": 2, "disagree": 0}, "on_each_pair's_order": {"agree": 1, "disagree": 0}, "mean_difference": -0.185, "mean_absolute_difference_as_percent_of_the_mean_size": 15.8, "mean_absolute_difference_in_changes_between_members_as_percent_of_their_mean_size": 3.7}}}]}